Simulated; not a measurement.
{"formula": "KAgCeBr6", "space_group": "P-31c", "property": "Bader charges", "method": {"name": "r²SCAN+rVV10, with Bader's analysis of the density", "program": "our DFT code", "known_error": "In our tests on over 100 crystals, our DFT code's and VASP's mean charges of an element differed by 0.01 e in the median, and by about 0.3 e at most, in perchlorates, where our DFT code's match a calculation with all the electrons."}, "notes": ["A Bader charge is not an oxidation state: in a salt it's usually smaller, and in an alloy it also counts how the atoms share the space.", "Our own script averages the atoms' charges, and gives any maximum of the density on a bond between two like atoms of a non-metal or metalloid to those atoms.", "The remaining notes are on the crystal's structure and ground state.", "r²SCAN leaves the 4f electron of trivalent Ce at the Fermi level, which can make an insulator a metal. A partly filled 4f shell has several states in r²SCAN, and a calculation can end in one that is up to 0.1 eV per atom above the lowest.", "r²SCAN+rVV10 puts Cu's and Ag's filled d levels too high, so such a compound's gap is typically 1 to 2 eV too narrow, and can close."], "caution": "The crystal's structure or ground state is in some doubt; see the notes after the results.", "values": {"mean_charges_e": {"K": 0.85, "Ag": 0.57, "Ce": 2.07, "Br": -0.58}, "mean_basin_volumes_Å3": {"K": 21.7, "Ag": 19.8, "Ce": 18.9, "Br": 40.9}}, "structure": {"cell": {"a": 7.185, "c": 13.963}, "sites": [["K", "2b", 0, 0, 0], ["Ag", "2c", "1/3", "2/3", 0.25], ["Ce", "2d", "2/3", "1/3", 0.25], ["Br", "12i", 0.0055, 0.3672, 0.6321]], "relaxed_in": "r²SCAN+rVV10", "starting_structure": "a calculated one from the Alexandria database"}, "ground_state": {"method": "r²SCAN+rVV10", "program": "our DFT code", "energy_above_hull_meV_per_atom": 32, "magnetic_order": "none"}, "notes_on_the_results": {"notes": ["The basins leave out 2% of the cell, where the density is under 0.001 electrons per bohr³.", "The remaining notes are on the crystal's structure and ground state.", "Its Ce comes out tetravalent, with no moment, which is doubtful in a compound without N, O, F or Cl: in our tests Ce was trivalent in all 30 such compounds that had a gap and a measured structure, though most of their formulas ask for that. So the real crystal, if it exists, may have moments on Ce, and then a narrower gap or none, whatever the method's usual error."]}, "run_times": {"this_property": ["Our DFT code, r²SCAN+rVV10 single point with Bader charges (18 atoms, 75 k-points): 43 s on 16 vCPUs (Intel Xeon)."]}}